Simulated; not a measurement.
{"formula": "Sc3GeTe2", "space_group": "Fddd", "property": "electric field gradients and quadrupole couplings", "method": {"name": "r²SCAN", "program": "dft", "known_error": "In our tests on 74 crystals, 83 quadrupole couplings of various elements lay typically 10% from the measured ones, and within 25% four times in five, though small ones can be far off."}, "notes": ["The gradients are for atoms at rest. Vzz is the tensor's principal value of largest size. A coupling is the size of eQVzz/h, for the isotope's tabulated quadrupole moment Q (Stone, IAEA, INDC(NDS)-0833, 2021). A site's number counts its element's sites in the structure's order.", "Spin–orbit coupling is left out, which can move the gradients at and beside Te. In our tests it moved some heavy elements' by next to nothing, and Bi's in Bi₂Se₃ by over half."], "caution": "Some of these results are doubtful; see the notes after them.", "values": {"sites": {"Sc1": {"Vzz_1e21_V_per_m2": 1.35, "asymmetry": 0.27, "Vzz_axis": "along b (towards a neighbouring Te)", "isotope": "45Sc", "quadrupole_coupling_size_MHz": 7.2, "highest_NQR_line_MHz": 1.53}, "Sc2": {"Vzz_1e21_V_per_m2": 1.62, "asymmetry": 0.37, "Vzz_axis": "towards a neighbouring Te", "isotope": "45Sc", "quadrupole_coupling_size_MHz": 8.62, "highest_NQR_line_MHz": 1.82}, "Ge": {"Vzz_1e21_V_per_m2": 0.49, "asymmetry": 0.1, "isotope": "73Ge", "quadrupole_coupling_size_MHz": 2.31, "highest_NQR_line_MHz": 0.384}, "Te1": {"Vzz_1e21_V_per_m2": -3.22, "asymmetry": 0.15}, "Te2": {"Vzz_1e21_V_per_m2": -2.71, "asymmetry": 0.92}}}, "structure": {"origin_choice": 2, "cell": {"a": 8.202, "b": 11.561, "c": 24.369}, "sites": [["Sc", "16e", 0.3449, 0.125, 0.125], ["Sc", "32h", 0.1099, 0.3605, 0.2138], ["Ge", "16g", 0.125, 0.125, 0.0415], ["Te", "16g", 0.125, 0.125, 0.3783], ["Te", "16g", 0.125, 0.125, 0.5442]], "relaxed_in": "r²SCAN", "starting_structure": "a calculated one from the Alexandria database"}, "ground_state": {"method": "r²SCAN", "program": "dft", "energy_above_hull_meV_per_atom": 0, "magnetic_order": "none"}, "notes_on_the_results": {"notes": ["At Ge, Te1 and Te2, a coarser mesh of k-points may change the gradient by up to a quarter, or by 0.04 × 10²¹ V/m² where it is small.", "Where the asymmetry is near 1, Vzz's sign and axis say little."]}, "run_times": {"this_property": ["r²SCAN single point with electric field gradients, 2 runs (24 atoms): 23 s (144 k-points) and 59 s (324 k-points) on 16 vCPUs (AMD EPYC)."]}}